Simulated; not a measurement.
{"series": "Ti–P pairs in conductors", "what_changes": "the host", "about": "These values are gathered from the members' own records, and the series may have further members that aren't given here. A pair of members is compared in the methods that have both. The methods disagree on it if two put it in opposite orders, each by more than any stated margin, and it's otherwise too close to tell if one is within that margin. Signs are counted likewise. A percentage is null where the mean size is within the margin. Agreement between methods doesn't show that they're right.", "quantities": [{"quantity": "the greatest binding energy among the forms calculated, positive where the two attract, in eV", "methods_and_checks": [{"for": ["Al, with Ti (in place of Al) and P (in place of Al)"], "about": "Plane-wave PAW DFT in VASP 6.6.1, at 0 K and with no zero-point energy, in one periodic supercell of the ideal crystal. The learned potential PET-MAD proposed starts, and r²SCAN relaxed them. PBEsol and RPBE are single points on those structures, scaled to each one's own volume, and might themselves prefer others. r²SCAN is corrected to a denser k-mesh, on which the other two ran self-consistently. All three share r²SCAN's correction for elastic images. Against five measured pairs of substitutional metals in Cu and Ag, r²SCAN's mean error is 0.03 eV (29%), and it missed our mark on their differences, so close members may be out of order. It binds six measured pairs with interstitial guests in Nb and Ta 8 to 80% too weakly, which met our mark for two interstitials, and missed it for an interstitial with a substitutional guest. Compounds haven't been checked. In three tests in Al and Cu, a larger cell moved r²SCAN's values by 0.001 to 0.08 eV (2 to 60%)."}, {"for": ["Cu, with Ti (in place of Cu) and P (in place of Cu)", "Mo, with Ti (in place of Mo) and P (in place of Mo)", "Ru, with Ti (in place of Ru) and P (in place of Ru)"], "about": "Plane-wave PAW DFT in VASP 6.6.1, at 0 K and with no zero-point energy, in one periodic supercell of the ideal crystal. The learned potential PET-MAD proposed starts, and r²SCAN relaxed them. PBEsol and RPBE are single points on those structures, scaled to each one's own volume, and might themselves prefer others. All three share r²SCAN's corrections for a denser k-mesh and for elastic images. Against five measured pairs of substitutional metals in Cu and Ag, r²SCAN's mean error is 0.03 eV (29%), and it missed our mark on their differences, so close members may be out of order. It binds six measured pairs with interstitial guests in Nb and Ta 8 to 80% too weakly, which met our mark for two interstitials, and missed it for an interstitial with a substitutional guest. Compounds haven't been checked. In three tests in Al and Cu, a larger cell moved r²SCAN's values by 0.001 to 0.08 eV (2 to 60%)."}], "members": [{"member": "Al, with Ti (in place of Al) and P (in place of Al)", "note": "r²SCAN's are 2.57 Å apart.", "r²SCAN": 0.179, "PBEsol": 0.175, "RPBE": 0.168}, {"member": "Cu, with Ti (in place of Cu) and P (in place of Cu)", "note": "r²SCAN's are 2.52 Å apart.", "r²SCAN": 0.303, "PBEsol": 0.27, "RPBE": 0.32}, {"member": "Mo, with Ti (in place of Mo) and P (in place of Mo)", "note": "r²SCAN's are 3.03 Å apart.", "r²SCAN": 0.016, "PBEsol": 0.019, "RPBE": 0.013}, {"member": "Ru, with Ti (in place of Ru) and P (in place of Ru)", "note": "r²SCAN's are 2.78 Å apart. Its own record lists doubts.", "r²SCAN": 0.224, "PBEsol": 0.203, "RPBE": 0.198}], "agreement": {"margin": 0.02, "all methods": {"on_each_member's_sign": {"agree": 3, "disagree": 0, "too_close_to_tell": 1}, "on_each_pair's_order": {"agree": 6, "disagree": 0}}, "PBEsol against r²SCAN": {"on_each_member's_sign": {"agree": 3, "disagree": 0, "too_close_to_tell": 1}, "on_each_pair's_order": {"agree": 6, "disagree": 0}, "mean_difference": -0.0137, "mean_absolute_difference_as_percent_of_the_mean_size": 8.4, "mean_absolute_difference_in_changes_between_members_as_percent_of_their_mean_size": 13.8}, "RPBE against r²SCAN": {"on_each_member's_sign": {"agree": 3, "disagree": 0, "too_close_to_tell": 1}, "on_each_pair's_order": {"agree": 6, "disagree": 0}, "mean_difference": -0.00575, "mean_absolute_difference_as_percent_of_the_mean_size": 7.9, "mean_absolute_difference_in_changes_between_members_as_percent_of_their_mean_size": 15.1}}}, {"quantity": "the binding energy of the closest form calculated (r²SCAN's lowest of any within 0.15 Å of the least distance), positive where the two attract, in eV", "methods_and_checks": [{"for": ["Al, with Ti (in place of Al) and P (in place of Al)"], "about": "Plane-wave PAW DFT in VASP 6.6.1, at 0 K and with no zero-point energy, in one periodic supercell of the ideal crystal. The learned potential PET-MAD proposed starts, and r²SCAN relaxed them. PBEsol and RPBE are single points on those structures, scaled to each one's own volume, and might themselves prefer others. r²SCAN is corrected to a denser k-mesh, on which the other two ran self-consistently. All three share r²SCAN's correction for elastic images. Against five measured pairs of substitutional metals in Cu and Ag, r²SCAN's mean error is 0.03 eV (29%), and it missed our mark on their differences, so close members may be out of order. It binds six measured pairs with interstitial guests in Nb and Ta 8 to 80% too weakly, which met our mark for two interstitials, and missed it for an interstitial with a substitutional guest. Compounds haven't been checked. In three tests in Al and Cu, a larger cell moved r²SCAN's values by 0.001 to 0.08 eV (2 to 60%)."}, {"for": ["Cu, with Ti (in place of Cu) and P (in place of Cu)", "Mo, with Ti (in place of Mo) and P (in place of Mo)", "Ru, with Ti (in place of Ru) and P (in place of Ru)"], "about": "Plane-wave PAW DFT in VASP 6.6.1, at 0 K and with no zero-point energy, in one periodic supercell of the ideal crystal. The learned potential PET-MAD proposed starts, and r²SCAN relaxed them. PBEsol and RPBE are single points on those structures, scaled to each one's own volume, and might themselves prefer others. All three share r²SCAN's corrections for a denser k-mesh and for elastic images. Against five measured pairs of substitutional metals in Cu and Ag, r²SCAN's mean error is 0.03 eV (29%), and it missed our mark on their differences, so close members may be out of order. It binds six measured pairs with interstitial guests in Nb and Ta 8 to 80% too weakly, which met our mark for two interstitials, and missed it for an interstitial with a substitutional guest. Compounds haven't been checked. In three tests in Al and Cu, a larger cell moved r²SCAN's values by 0.001 to 0.08 eV (2 to 60%)."}], "members": [{"member": "Al, with Ti (in place of Al) and P (in place of Al)", "note": "r²SCAN's are 2.57 Å apart.", "r²SCAN": 0.179, "PBEsol": 0.175, "RPBE": 0.168}, {"member": "Cu, with Ti (in place of Cu) and P (in place of Cu)", "note": "r²SCAN's are 2.52 Å apart.", "r²SCAN": 0.303, "PBEsol": 0.27, "RPBE": 0.32}, {"member": "Mo, with Ti (in place of Mo) and P (in place of Mo)", "note": "r²SCAN's are 2.73 Å apart.", "r²SCAN": -0.108, "PBEsol": -0.118, "RPBE": -0.112}, {"member": "Ru, with Ti (in place of Ru) and P (in place of Ru)", "note": "r²SCAN's are 2.78 Å apart. Its own record lists doubts.", "r²SCAN": 0.224, "PBEsol": 0.203, "RPBE": 0.198}], "agreement": {"margin": 0.02, "all methods": {"on_each_member's_sign": {"agree": 4, "disagree": 0}, "on_each_pair's_order": {"agree": 6, "disagree": 0}}, "PBEsol against r²SCAN": {"on_each_member's_sign": {"agree": 4, "disagree": 0}, "on_each_pair's_order": {"agree": 6, "disagree": 0}, "mean_difference": -0.017, "mean_absolute_difference_as_percent_of_the_mean_size": 8.4, "mean_absolute_difference_in_changes_between_members_as_percent_of_their_mean_size": 7.7}, "RPBE against r²SCAN": {"on_each_member's_sign": {"agree": 4, "disagree": 0}, "on_each_pair's_order": {"agree": 6, "disagree": 0}, "mean_difference": -0.006, "mean_absolute_difference_as_percent_of_the_mean_size": 7.1, "mean_absolute_difference_in_changes_between_members_as_percent_of_their_mean_size": 10.6}}}]}